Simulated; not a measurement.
{"material": "amorphous Si₅₆Al₃₂Zr₁₂ oxide", "nominal_atomic_percent": {"Al": 11.27, "O": 64.79, "Si": 19.72, "Zr": 4.23}, "how_its_cells_were_made": "The learned potential PET-MAD-S 1.6 cooled 6 melts of about 100 atoms (starting temperature 4000 to 4500 K) at 88 to 99 K/ps, with its pressure corrected to DFT's, to 45% of their starting temperature, and then to 300 K in a few ps. VASP, in r²SCAN+rVV10 without spin, then relaxed each glass's atoms and volume at 0 K. Springs kept the hot anions from pairing. So fast a quench leaves more disorder than a real glass has, and the composition may really crystallise or unmix.", "cell": "Number 5 of 6. One cell's values scatter about the glass's.", "atoms_in_the_cell": {"Al": 10, "O": 63, "Si": 20, "Zr": 4}, "structure": {"method": "A learned potential's quench, last relaxed in r²SCAN+rVV10 by our DFT code.", "cubic_cell_side_angstrom": 10.864, "positions_angstrom": {"Al": [[7.74, 1.73, 7.77], [8.1, 3.03, 10.65], [3.83, 6.6, 7.41], [1.37, 9.0, 4.46], [6.48, 6.87, 8.98], [0.75, 9.72, 1.62], [2.23, 9.58, 9.18], [10.39, 1.96, 0.87], [9.02, 5.59, 5.34], [8.03, 9.82, 9.32]], "O": [[9.66, 1.27, 4.36], [1.57, 4.55, 4.72], [1.55, 4.15, 10.13], [7.83, 5.44, 6.6], [1.35, 1.96, 4.09], [7.11, 0.17, 8.28], [7.39, 4.14, 0.95], [9.99, 4.19, 5.85], [9.62, 1.71, 7.04], [4.43, 0.08, 2.79], [8.85, 10.1, 5.8], [0.29, 1.57, 10.27], [10.4, 3.81, 8.42], [0.67, 7.99, 1.59], [9.82, 3.63, 0.07], [10.34, 2.88, 2.41], [5.35, 2.24, 1.55], [1.74, 8.09, 8.39], [5.69, 3.98, 5.96], [3.31, 6.06, 5.77], [9.61, 10.52, 9.26], [5.67, 1.97, 4.12], [3.47, 2.8, 5.32], [0.49, 5.4, 1.93], [5.9, 6.44, 5.06], [2.19, 9.62, 2.82], [7.15, 10.4, 10.75], [4.24, 8.27, 6.9], [7.46, 1.53, 6.04], [5.56, 6.09, 7.65], [7.03, 0.39, 2.47], [4.32, 8.63, 1.47], [2.52, 9.8, 5.47], [10.61, 9.43, 3.96], [8.85, 8.21, 10.36], [1.41, 7.26, 4.49], [1.16, 2.74, 6.61], [5.46, 6.29, 2.0], [9.03, 9.74, 1.55], [2.27, 6.48, 0.16], [6.9, 8.31, 1.41], [5.42, 7.11, 10.35], [4.06, 4.49, 0.03], [7.59, 2.81, 9.06], [5.05, 10.45, 6.1], [8.63, 1.5, 0.72], [9.0, 6.86, 1.69], [0.21, 0.6, 2.06], [0.87, 6.24, 6.79], [3.15, 5.69, 8.67], [1.29, 10.82, 8.38], [2.8, 6.48, 2.62], [0.21, 8.8, 6.3], [8.64, 4.99, 3.75], [4.72, 4.3, 3.49], [9.2, 7.37, 5.18], [1.09, 9.97, 10.69], [6.89, 8.55, 8.54], [7.93, 6.03, 9.36], [3.94, 9.89, 9.22], [9.9, 7.54, 8.16], [4.32, 8.63, 4.1], [10.45, 5.92, 10.07]], "Si": [[5.51, 7.6, 1.0], [4.01, 9.33, 5.65], [7.91, 0.07, 1.16], [9.28, 6.86, 9.48], [9.78, 8.86, 5.25], [10.84, 1.64, 3.34], [4.92, 3.23, 4.76], [3.81, 9.49, 2.73], [8.49, 8.23, 1.13], [0.5, 7.69, 7.47], [8.87, 0.87, 5.69], [1.5, 6.62, 1.61], [2.8, 5.23, 10.15], [1.89, 3.02, 5.2], [10.5, 3.17, 6.95], [5.63, 1.17, 2.72], [0.25, 0.14, 9.57], [10.85, 4.36, 9.84], [6.31, 5.47, 6.28], [1.69, 6.0, 5.41]], "Zr": [[5.43, 9.92, 8.0], [5.41, 4.21, 1.41], [4.36, 6.37, 3.79], [9.42, 4.95, 2.04]]}}, "density": {"method": "The volume that VASP's r²SCAN+rVV10 gave after the learned potential's quench.", "known_error": "It was 4% from the measured density (root mean square) in 45 oxide glasses and dense films.", "g_per_cm3": 2.86}, "thermal_conductivity": {"method": "Calculated by the harmonic theory of Allen and Feldman, in r²SCAN+rVV10 without spin, by our plane-wave PAW DFT code. That relaxed the cell's atoms again at its volume, to 0.003 eV/Å, and found its force constants by perturbation theory, at 500 eV and Γ. They were interpolated to 4×4×4 wavevectors, with the long-ranged forces of the Born charges. A mode's diffusivity sums its couplings to the others by the heat flux, and we gave that sum's delta function a Gaussian's standard deviation of 1.5 meV, which is four spacings of the lower half of the modes. The modes have Bose–Einstein statistics, and the structure is frozen at every temperature. Anharmonicity, the long free paths of sound waves, any electrons' heat and a film's interfaces are left out.", "known_error": "It usually reads low, and it failed its check on films. For about 55 bulk oxide glasses at room temperature, it gave a median 0.8 of the measured value, and 0.65 to 1.1 for eight in ten. About a quarter of those were measured as diffusivities, which we multiplied by our own heat capacities. For 19 oxide and nitride films the median was 0.8 too, but that range was 0.5 to 1.6, and it predicted the changes between one laboratory's films no better than assuming none. In–Zn and In–Ga–Zn oxides read 0.45 to 0.75, and no oxide of Hf or Zr could be checked. Other temperatures are nearly unchecked, and the cold values can be much lower still, as Si₃N₄'s was at 100 K.", "at_300_k_w_per_m_k": 0.896, "along_x_y_and_z_at_300_k_w_per_m_k": [0.924, 0.868, 0.895], "by_temperature_w_per_m_k": {"100 K": 0.436, "150 K": 0.613, "200 K": 0.738, "250 K": 0.828, "300 K": 0.896, "400 K": 0.988, "500 K": 1.05, "600 K": 1.08}}, "dielectric_response": {"method": "Perturbation theory in r²SCAN+rVV10 by our DFT code, on a shifted 2×2×2 mesh, with the ions' part from the harmonic modes at Γ. One soft mode can dominate that part in a cell.", "known_error": "These weren't themselves checked against measurements. In 356 oxide cells both constants were a median 2% above those of a method in VASP, whose static constant erred by about 25% against measured oxides. That one was 1.6 to 1.8 times too high for five of nine films with much La or Zr, and only 0.4 to 0.6 of the four highest measured constants, those of Nb₂O₅, SrTa₂O₆, LaLuO₃ and a bismuth borate.", "electronic_dielectric_constant": 2.58, "static_dielectric_constant": 6.57, "mean_born_charges_e": {"Al": 2.79, "O": -1.76, "Si": 3.27, "Zr": 4.33}}, "run_times": ["r²SCAN+rVV10 relaxation, perturbation theory with a field and Allen–Feldman sums in our DFT code (97 atoms): 406 s on 16 vCPUs (AMD EPYC)."]}